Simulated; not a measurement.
{"formula": "Cr2ReO6", "space_group": "P4_2/mnm", "property": "infrared spectrum", "method": {"name": "r²SCAN+U (U = 1 eV on Cr), from the harmonic vibrations at Γ and the Born charges, with those charges from Berry phases, and with the electronic permittivity in HSE06", "program": "dft", "known_error": "In our tests of r²SCAN on 200 measured infrared and Raman lines of 41 crystals, half of the frequencies were within 1.6% and nine in ten within 7%, soft ones worst, but no intensity was compared with a measurement; none of those tests was on a magnet."}, "notes": ["In our tests HSE06's electronic permittivity was 5% below the measured one in MnO, and 7 to 25% below PBEsol+U's in four oxides.", "By symmetry, the optical modes are 4A1g + 2B1g + 4B2g + 6Eg, seen in Raman spectra alone; 4A2u + 8Eu, seen in infrared spectra alone; and A1u + 2A2g + 5B1u + B2u, seen in neither.", "Only a few kinds of bond are examined in naming a mode's motion, so it may also stretch others.", "The lines are at their harmonic, transverse frequencies. Stability away from Γ wasn't calculated. Intensities are areas, averaged over directions and for a mole of the formula as it's written. A relative one has the largest as 100, and is null where symmetry forbids the line. Brackets give the direction of the field that is absorbed. Only the main shares of the kinetic energy are given.", "The values leave out spin–orbit coupling.", "The remaining notes are on the crystal's structure and ground state.", "The magnetic orders were compared without spin–orbit coupling, which is strong on Re, and can change which is lowest.", "r²SCAN+U can choose the wrong magnetic order, or give one to a crystal that really has none."], "caution": "The crystal's structure or ground state is in some doubt; see the notes after the results.", "structure": {"cell": {"a": 4.526, "c": 9.027}, "sites": [["Cr", "4e", 0, 0, 0.3339], ["Re", "2a", 0, 0, 0], ["O", "4f", 0.2964, 0.2964, 0], ["O", "8j", 0.3071, 0.3071, 0.3365]], "relaxed_in": "r²SCAN+U (U = 1 eV on Cr)", "starting_structure": "a measured one from the Crystallography Open Database"}, "values": {"infrared_active_lines": 12, "strongest_line_cm-1": 600, "its_intensity_km_per_mol": 3973, "total_intensity_km_per_mol": 11036, "highest_polar_longitudinal_frequency_cm-1": 791, "lines": [{"frequency_cm-1": 119, "symmetry": "Eu (⊥ c)", "relative_intensity": 0, "raman_active": false, "kinetic_energy": "Re 80%"}, {"frequency_cm-1": 159, "symmetry": "B1g", "relative_intensity": null, "raman_active": true, "kinetic_energy": "O 100%"}, {"frequency_cm-1": 182, "symmetry": "B1u", "relative_intensity": null, "raman_active": false, "kinetic_energy": "Re 77%, Cr 16%"}, {"frequency_cm-1": 203, "symmetry": "Eg", "relative_intensity": null, "raman_active": true, "kinetic_energy": "Cr 80%, O 20%"}, {"frequency_cm-1": 263, "symmetry": "Eu (⊥ c)", "relative_intensity": 1, "raman_active": false, "kinetic_energy": "Re 46%, Cr 42%"}, {"frequency_cm-1": 269, "symmetry": "A2g", "relative_intensity": null, "raman_active": false, "kinetic_energy": "O 100%"}, {"frequency_cm-1": 278, "symmetry": "A1u", "relative_intensity": null, "raman_active": false, "kinetic_energy": "O 100%"}, {"frequency_cm-1": 290, "symmetry": "B1u", "relative_intensity": null, "raman_active": false, "kinetic_energy": "Cr 66%, O 23%"}, {"frequency_cm-1": 303, "symmetry": "Eg", "relative_intensity": null, "raman_active": true, "kinetic_energy": "Cr 70%, O 30%"}, {"frequency_cm-1": 328, "symmetry": "Eu (⊥ c)", "relative_intensity": 14, "raman_active": false, "kinetic_energy": "O 85%"}, {"frequency_cm-1": 333, "symmetry": "A2u (∥ c)", "relative_intensity": 3, "raman_active": false, "kinetic_energy": "Re 47%, Cr 39%"}, {"frequency_cm-1": 344, "symmetry": "Eu (⊥ c)", "relative_intensity": 0, "raman_active": false, "kinetic_energy": "Cr 54%, O 33%"}, {"frequency_cm-1": 349, "symmetry": "Eg", "relative_intensity": null, "raman_active": true, "kinetic_energy": "O 70%, Cr 30%"}, {"frequency_cm-1": 353, "symmetry": "B2g", "relative_intensity": null, "raman_active": true, "kinetic_energy": "Cr 78%, O 22%"}, {"frequency_cm-1": 375, "symmetry": "Eu (⊥ c)", "relative_intensity": 46, "raman_active": false, "kinetic_energy": "O 55%, Cr 42%"}, {"frequency_cm-1": 377, "symmetry": "B2u", "relative_intensity": null, "raman_active": false, "kinetic_energy": "O 100%"}, {"frequency_cm-1": 380, "symmetry": "A1g", "relative_intensity": null, "raman_active": true, "kinetic_energy": "Cr 99%"}, {"frequency_cm-1": 419, "symmetry": "B1g", "relative_intensity": null, "raman_active": true, "kinetic_energy": "O 100%"}, {"frequency_cm-1": 441, "symmetry": "A2g", "relative_intensity": null, "raman_active": false, "kinetic_energy": "O 100%"}, {"frequency_cm-1": 481, "symmetry": "A2u (∥ c)", "relative_intensity": 58, "raman_active": false, "kinetic_energy": "O 67%, Cr 32%", "motion": "stretches Cr–O"}, {"frequency_cm-1": 498, "symmetry": "Eg", "relative_intensity": null, "raman_active": true, "kinetic_energy": "O 84%, Cr 16%", "motion": "stretches Cr–O"}, {"frequency_cm-1": 509, "symmetry": "Eu (⊥ c)", "relative_intensity": 7, "raman_active": false, "kinetic_energy": "O 94%", "motion": "stretches Cr–O"}, {"frequency_cm-1": 513, "symmetry": "Eg", "relative_intensity": null, "raman_active": true, "kinetic_energy": "O 98%", "motion": "stretches Cr–O"}, {"frequency_cm-1": 528, "symmetry": "B1u", "relative_intensity": null, "raman_active": false, "kinetic_energy": "O 84%, Cr 15%", "motion": "stretches Cr–O"}, {"frequency_cm-1": 565, "symmetry": "A2u (∥ c)", "relative_intensity": 20, "raman_active": false, "kinetic_energy": "O 95%", "motion": "stretches Cr–O and Re–O"}, {"frequency_cm-1": 567, "symmetry": "A1g", "relative_intensity": null, "raman_active": true, "kinetic_energy": "O 99%", "motion": "stretches Cr–O"}, {"frequency_cm-1": 578, "symmetry": "Eu (⊥ c)", "relative_intensity": 22, "raman_active": false, "kinetic_energy": "O 90%", "motion": "stretches Cr–O"}, {"frequency_cm-1": 595, "symmetry": "B1u", "relative_intensity": null, "raman_active": false, "kinetic_energy": "O 92%", "motion": "stretches Cr–O"}, {"frequency_cm-1": 600, "symmetry": "Eu (⊥ c)", "relative_intensity": 100, "raman_active": false, "kinetic_energy": "O 96%", "motion": "stretches Re–O and Cr–O"}, {"frequency_cm-1": 635, "symmetry": "Eg", "relative_intensity": null, "raman_active": true, "kinetic_energy": "O 98%", "motion": "stretches Re–O and Cr–O"}, {"frequency_cm-1": 641, "symmetry": "B2g", "relative_intensity": null, "raman_active": true, "kinetic_energy": "O 80%, Cr 20%", "motion": "stretches Cr–O"}, {"frequency_cm-1": 664, "symmetry": "B2g", "relative_intensity": null, "raman_active": true, "kinetic_energy": "O 98%", "motion": "stretches Re–O"}, {"frequency_cm-1": 676, "symmetry": "A1g", "relative_intensity": null, "raman_active": true, "kinetic_energy": "O 100%", "motion": "stretches Re–O and Cr–O"}, {"frequency_cm-1": 705, "symmetry": "A2u (∥ c)", "relative_intensity": 5, "raman_active": false, "kinetic_energy": "O 99%", "motion": "stretches Cr–O"}, {"frequency_cm-1": 734, "symmetry": "B1u", "relative_intensity": null, "raman_active": false, "kinetic_energy": "O 93%", "motion": "stretches Re–O and Cr–O"}, {"frequency_cm-1": 794, "symmetry": "A1g", "relative_intensity": null, "raman_active": true, "kinetic_energy": "O 100%", "motion": "stretches Re–O and Cr–O"}, {"frequency_cm-1": 806, "symmetry": "B2g", "relative_intensity": null, "raman_active": true, "kinetic_energy": "O 100%", "motion": "stretches Re–O and Cr–O"}]}, "ground_state": {"method": "r²SCAN+U", "program": "dft", "energy_above_hull_meV_per_atom": 11, "magnetic_order": "ferromagnetic"}, "notes_on_the_results": {"notes": ["The Born charges, as means over directions and each element's atoms, are 3.59 for Cr, 7.58 for Re and −2.46 for O. A line's dipole needn't follow from the mean Born charges, since their principal values run from 5.40 to 9.38 for Re and from −5.03 to −0.99 for O.", "The remaining notes are on the crystal's structure and ground state.", "The gap depends on the magnetic order: on the k-points of the final runs in r²SCAN+U, an order with opposed spins at +6.5 meV per Cr or Re atom has a gap about 0.4 eV wider than the given order's.", "The crystal has moments on Re, which has no U, and in our tests on such compounds the gap in r²SCAN+U was typically a third of HSE06's."]}, "run_times": {"this_property": ["r²SCAN+U finite-difference Γ-point phonons with their ground state (18 atoms, 192 k-points, spin-polarised): 3.8 min on 16 vCPUs (AMD EPYC).", "r²SCAN+U single point with Berry-phase polarisation, 13 runs (18 atoms, 256 k-points, spin-polarised): 10 to 53 s each on 16 vCPUs (AMD EPYC), summing to 7.1 min.", "HSE06 single point (18 atoms, 75 k-points, spin-polarised): 2.0 min on 16 vCPUs (AMD EPYC).", "HSE06 DFPT permittivity and Born charges with their ground state (18 atoms, 75 k-points, further k-points of its own for the field's response, spin-polarised): 4.1 min on 32 vCPUs (AMD EPYC).", "Together these used 5.6 vCPU-hours."]}}